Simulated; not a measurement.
{"series": "Cl on C's site in diamond, at each charge, as a scatterer of heat", "what_changes": "the charge", "about": "These values are gathered from the members' own records, and the series may have further members that aren't given here. A pair of members is compared in the methods that have both. The methods disagree on it if two put it in opposite orders, each by more than any stated margin, and it's otherwise too close to tell if one is within that margin. Signs are counted likewise. A percentage is null where the mean size is within the margin. Agreement between methods doesn't show that they're right.", "quantities": [{"quantity": "the thermal resistivity that 1e20 defects per cm³ add at 300 K, in m K/kW", "methods_and_checks": ["Each value is from VASP's force constants in that method, our T-matrix for one defect, and phono3py's Boltzmann equation, with our own sum over the three lowest branches. HSE06 and PBEsol take part of their force constants from r²SCAN, so the three aren't independent. Scattering by free carriers is left out, and for dopants that give them the measured added resistivity is typically four times r²SCAN's. For other impurities r²SCAN's is typically off by a factor of 1.6, either way. Both missed our pass mark of 1.5. Defects nearly always lower the conductivity, so the tally of signs says little here."], "members": [{"member": "a charge of +2", "note": "It's rough in HSE06 and PBEsol, for a reason that its own record gives.", "r²SCAN": 1.59, "HSE06": 1.46, "PBEsol": 2.18}, {"member": "a charge of +1", "note": "It's rough in PBEsol, for a reason that its own record gives.", "r²SCAN": 1.79, "HSE06": 1.65, "PBEsol": 1.88}, {"member": "a charge of −1", "note": "It's rough in PBEsol, for a reason that its own record gives.", "r²SCAN": 1.46, "HSE06": 1.3, "PBEsol": 1.59}], "agreement": {"all methods": {"on_each_member's_sign": {"agree": 3, "disagree": 0}, "on_each_pair's_order": {"agree": 2, "disagree": 1}}, "HSE06 against r²SCAN": {"on_each_member's_sign": {"agree": 3, "disagree": 0}, "on_each_pair's_order": {"agree": 3, "disagree": 0}, "mean_difference": -0.143, "mean_absolute_difference_as_percent_of_the_mean_size": 8.9, "mean_absolute_difference_in_changes_between_members_as_percent_of_their_mean_size": 9.1}, "PBEsol against r²SCAN": {"on_each_member's_sign": {"agree": 3, "disagree": 0}, "on_each_pair's_order": {"agree": 2, "disagree": 1}, "mean_difference": 0.27, "mean_absolute_difference_as_percent_of_the_mean_size": 16.7, "mean_absolute_difference_in_changes_between_members_as_percent_of_their_mean_size": 151.5}}}, {"quantity": "the fall in the conductivity, as a mean over directions, at 300 K with 1e20 defects per cm³, in per cent", "methods_and_checks": ["Each value is from VASP's force constants in that method, our T-matrix for one defect, and phono3py's Boltzmann equation, with our own sum over the three lowest branches. HSE06 and PBEsol take part of their force constants from r²SCAN, so the three aren't independent. Scattering by free carriers is left out, and for dopants that give them the measured added resistivity is typically four times r²SCAN's. For other impurities r²SCAN's is typically off by a factor of 1.6, either way. Both missed our pass mark of 1.5. Defects nearly always lower the conductivity, so the tally of signs says little here."], "members": [{"member": "a charge of +2", "note": "It's rough in HSE06 and PBEsol, for a reason that its own record gives.", "r²SCAN": 78.2, "HSE06": 78.6, "PBEsol": 82.9}, {"member": "a charge of +1", "note": "It's rough in PBEsol, for a reason that its own record gives.", "r²SCAN": 80.2, "HSE06": 80.5, "PBEsol": 80.7}, {"member": "a charge of −1", "note": "It's rough in PBEsol, for a reason that its own record gives.", "r²SCAN": 76.7, "HSE06": 76.5, "PBEsol": 77.9}], "agreement": {"margin": 1.0, "all methods": {"on_each_member's_sign": {"agree": 3, "disagree": 0}, "on_each_pair's_order": {"agree": 2, "disagree": 1}}, "HSE06 against r²SCAN": {"on_each_member's_sign": {"agree": 3, "disagree": 0}, "on_each_pair's_order": {"agree": 3, "disagree": 0}, "mean_difference": 0.167, "mean_absolute_difference_as_percent_of_the_mean_size": 0.4, "mean_absolute_difference_in_changes_between_members_as_percent_of_their_mean_size": 17.1}, "PBEsol against r²SCAN": {"on_each_member's_sign": {"agree": 3, "disagree": 0}, "on_each_pair's_order": {"agree": 2, "disagree": 1}, "mean_difference": 2.13, "mean_absolute_difference_as_percent_of_the_mean_size": 2.7, "mean_absolute_difference_in_changes_between_members_as_percent_of_their_mean_size": 120.0}}}, {"quantity": "the guest's mean stiffness against being moved alone, as a change in per cent from that of the atom that it replaces", "methods_and_checks": ["Each value is from VASP's force constants in that method, our T-matrix for one defect, and phono3py's Boltzmann equation, with our own sum over the three lowest branches. HSE06 and PBEsol take part of their force constants from r²SCAN, so the three aren't independent. Scattering by free carriers is left out, and for dopants that give them the measured added resistivity is typically four times r²SCAN's. For other impurities r²SCAN's is typically off by a factor of 1.6, either way. Both missed our pass mark of 1.5."], "members": [{"member": "a charge of +2", "note": "It's rough in HSE06 and PBEsol, for a reason that its own record gives.", "r²SCAN": -36.0, "HSE06": -35.0, "PBEsol": -32.0}, {"member": "a charge of +1", "note": "It's rough in PBEsol, for a reason that its own record gives.", "r²SCAN": -25.0, "HSE06": -23.0, "PBEsol": -30.0}, {"member": "a charge of −1", "note": "It's rough in PBEsol, for a reason that its own record gives.", "r²SCAN": -47.0, "HSE06": -47.0, "PBEsol": -50.0}], "agreement": {"margin": 2.0, "all methods": {"on_each_member's_sign": {"agree": 3, "disagree": 0}, "on_each_pair's_order": {"agree": 2, "disagree": 0, "too_close_to_tell": 1}}, "HSE06 against r²SCAN": {"on_each_member's_sign": {"agree": 3, "disagree": 0}, "on_each_pair's_order": {"agree": 3, "disagree": 0}, "mean_difference": 1.0, "mean_absolute_difference_as_percent_of_the_mean_size": 2.8, "mean_absolute_difference_in_changes_between_members_as_percent_of_their_mean_size": 9.1}, "PBEsol against r²SCAN": {"on_each_member's_sign": {"agree": 3, "disagree": 0}, "on_each_pair's_order": {"agree": 2, "disagree": 0, "too_close_to_tell": 1}, "mean_difference": -1.33, "mean_absolute_difference_as_percent_of_the_mean_size": 11.1, "mean_absolute_difference_in_changes_between_members_as_percent_of_their_mean_size": 40.9}}}]}